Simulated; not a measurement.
{"formula": "C15H19ClN2OS", "space_group": "P-1", "property": "effective masses", "method": {"name": "r²SCAN+rVV10 without spin–orbit coupling or phonons, as the bare bands' conductivity masses, averaged over each edge's carriers at 300 K", "program": "The DFT code and BoltzTraP2 26.3.1"}, "notes": ["A carrier's mass is the harmonic mean over directions.", "The distance to the next band is the least at one k-point, among the states within 0.1 eV of the edge.", "A density-of-states mass gives the effective density of states at 300 K, and can lie under the conductivity mass where a band isn't parabolic.", "Values are capped at 50 mₑ. A heavier mass is only rough, and the interpolation's noise can make it far too light.", "Coordinates of k are in the reciprocal axes of the conventional cell.", "The remaining notes are on the crystal's structure and ground state.", "In a crystal of molecules, the gap in r²SCAN+rVV10 was typically 35 to 45% narrower than by G₀W₀ in our tests."], "caution": "Some of these results are doubtful; see the notes after them.", "values": {"electron_mass_mₑ": 4.8, "electron_masses_by_direction_mₑ": {"along a": 2.1, "at 10° from b": 7.7, "at 5° from the normal to the ab plane": 35}, "electron_density_of_states_mass_mₑ": 3.9, "effective_density_of_conduction_states_at_300_K_per_cm3": 1.9e+20, "conduction_bottom_at": "Γ", "distance_to_the_next_conduction_band_eV": 0.05, "hole_mass_mₑ": "over 50", "hole_masses_by_direction_mₑ": {"at 2° from [1−10]": 34, "at 14° from a": "over 50", "normal to the ab plane": "over 50"}, "hole_density_of_states_mass_mₑ": 15, "effective_density_of_valence_states_at_300_K_per_cm3": 1.5e+21, "valence_top_at": "zone-boundary point k = (0.5, 0, 0.5)", "distance_to_the_next_valence_band_eV": 0.05}, "structure": {"cell": {"a": 4.786, "b": 11.247, "c": 14.868, "alpha": 69.95, "beta": 84.02, "gamma": 80.98}, "sites": [["C", "2i", 0.0119, 0.0498, 0.3551], ["C", "2i", 0.0533, 0.6051, 0.0804], ["C", "2i", 0.0688, 0.1277, 0.1823], ["C", "2i", 0.1225, 0.9514, 0.8227], ["C", "2i", 0.1307, 0.1294, 0.2715], ["C", "2i", 0.1739, 0.0298, 0.6517], ["C", "2i", 0.1713, 0.3945, 0.7088], ["C", "2i", 0.2063, 0.2118, 0.0945], ["C", "2i", 0.2464, 0.03, 0.7396], ["C", "2i", 0.2684, 0.6096, 0.5944], ["C", "2i", 0.2949, 0.4671, 0.6099], ["C", "2i", 0.2853, 0.5614, 0.7731], ["C", "2i", 0.3166, 0.4191, 0.7864], ["C", "2i", 0.3486, 0.2277, 0.9274], ["C", "2i", 0.4068, 0.6339, 0.6735], ["H", "2i", 0.0216, 0.5351, 0.0484], ["H", "2i", 0.0564, 0.5741, 0.286], ["H", "2i", 0.0438, 0.6489, 0.5944], ["H", "2i", 0.0649, 0.0495, 0.4242], ["H", "2i", 0.0617, 0.5987, 0.7802], ["H", "2i", 0.1581, 0.681, 0.0286], ["H", "2i", 0.1784, 0.9514, 0.8916], ["H", "2i", 0.1891, 0.5575, 0.1402], ["H", "2i", 0.1904, 0.4496, 0.5544], ["H", "2i", 0.1968, 0.292, 0.7211], ["H", "2i", 0.2789, 0.0657, 0.0383], ["H", "2i", 0.2772, 0.1921, 0.2745], ["H", "2i", 0.3622, 0.6603, 0.5241], ["H", "2i", 0.3974, 0.09, 0.7438], ["H", "2i", 0.3781, 0.736, 0.6632], ["H", "2i", 0.392, 0.5773, 0.8289], ["H", "2i", 0.3643, 0.3958, 0.3314], ["H", "2i", 0.5194, 0.4295, 0.6036], ["H", "2i", 0.459, 0.6166, 0.2195], ["O", "2i", 0.2791, 0.3135, 0.0891], ["N", "2i", 0.2148, 0.3431, 0.8828], ["N", "2i", 0.245, 0.1635, 0.0194], ["S", "2i", 0.3728, 0.8463, 0.1213], ["Cl", "2i", 0.3223, 0.1321, 0.5478]], "relaxed_in": "r²SCAN+rVV10", "starting_structure": "a measured one from the Crystallography Open Database"}, "ground_state": {"method": "r²SCAN+rVV10", "program": "dft", "energy_above_hull_meV_per_atom": 174, "magnetic_order": "none"}, "notes_on_the_results": {"notes": ["Holes, whose edge lies at the zone-boundary point k = (0.5, 0, 0.5): 33.6 mₑ at 2° from [1−10], 100 at 14° from a and 11000 normal to the ab plane, with a harmonic mean of 76. Their density-of-states mass, with all bands and valleys, is 15.5 mₑ. At the edge's own wavevector, the next band lies 0.09 eV lower. Among the states within 0.1 eV of the edge, that vertical distance falls to about 0.05 eV.", "HSE06 puts the valence top at zone-boundary point k = (0.5, 0, 0), so the holes' masses may differ from these.", "The remaining notes are on the crystal's structure and ground state.", "Its volume ends 7% smaller than in the measured structure from which it began. The calculation leaves out thermal and zero-point expansion."], "on_the_method": {"known_error": "We have no test on crystals of molecules or on bands as narrow as its electrons' and holes', whose masses depend strongly on the functional, and whose real carriers often hop as small polarons."}}, "run_times": {"this_property": ["r²SCAN+rVV10 single point with band energies, 5 runs (78 atoms, 16 k-points): from 8 s (bands at 1 k-point) to 49 s (bands at 320 k-points) on 16 vCPUs (AMD EPYC), summing to 2.6 min.", "BoltzTraP2, band interpolation and Boltzmann transport (78 atoms, 6 bands, 180 irreducible k-points): 2 s on 4 vCPUs (Intel Xeon).", "Together these used 42 vCPU-minutes."]}}